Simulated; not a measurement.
{"formula": "SrNi3As2", "space_group": "C2/m", "property": "optical response and colour of a metal", "method": {"name": "r²SCAN", "program": "dft", "known_error": "In our tests on 21 metals, its reflectance near 633 nm missed the measured one by 4 percentage points in the median, but by 19 to 28 in copper, TiN and AuAl₂, and in an earlier test by 38 in VN."}, "notes": ["The spectrum is that of independent particles, without local fields or spin–orbit coupling. The free electrons' damping isn't calculated, but taken as 0.1 eV. The transitions between bands are smeared by 0.1 eV, and their lifetimes, which would smooth peaks and dips, are left out.", "A reflectance is a flat surface's at normal incidence, and the colour is that of its mirror reflection in daylight. They and ε are means over polarisations. The film is free-standing and has that mean ε, and the sunlight is AM1.5G. The sphere is far smaller than the wavelength, and a value for a range is a mean over photon energy.", "The lowest plasmon is taken as the first energy at which ε₁ rises through zero with an ε₂ under 2, or under 5 if that zero is sharp. The strongest peak of energy loss can lie far higher. Over 8 eV ε₁ often grazes zero, so the plasmon can be many eV wide, and another zero could have counted. Its energy hasn't been tested against measurement."], "values": {"unscreened_plasma_energy_of_free_electrons_eV": 2.9, "least_unscreened_plasma_energy_over_polarisations_eV": 2.15, "polarisation_of_plasmon_and_onset": "in the direction in which the crystal conducts best", "lowest_plasmon_eV": 15.72, "interband_onset_eV": null, "reflectance_percent": {"450 nm": 40, "550 nm": 45, "633 nm": 47, "650 nm": 47}, "permittivity_at_633_nm": {"ε1": -0.92, "ε2": 12}, "interband_ε2": {"0.5 eV": 73, "0.75 eV": 48, "1 eV": 27, "1.25 eV": 18, "1.5 eV": 13, "2 eV": 12, "3 eV": 7.4, "5 eV": 6.4}, "plasmonic_quality_−ε1/ε2_at_633_nm": 0.08, "colour_CIELAB": {"L*": 73, "a*": -1, "b*": 5, "C*": 5}, "sunlight_absorbed_by_an_opaque_piece_percent": 46, "daylight_through_a_10_nm_film_percent": 38, "width_of_hyperbolic_range_eV": 0.0, "absorption_of_a_small_sphere_in_water_um2_per_um3": {"400 to 700 nm": 24, "700 to 1350 nm": 8.6}, "mean_interband_ε2_from_800_to_2500_nm": 33}, "structure": {"cell": {"a": 15.043, "b": 3.872, "c": 7.452, "beta": 113.59}, "sites": [["Sr", "4i", 0.1463, 0, 0.0605], ["Ni", "4i", 0.0453, 0, 0.3944], ["Ni", "4i", 0.3126, 0, 0.5495], ["Ni", "4i", 0.4119, 0, 0.3544], ["As", "4i", 0.1897, 0, 0.6685], ["As", "4i", 0.4745, 0, 0.7815]], "relaxed_in": "r²SCAN", "starting_structure": "a calculated one from the Alexandria database"}, "ground_state": {"method": "r²SCAN", "program": "dft", "energy_above_hull_meV_per_atom": 47, "magnetic_order": "none"}, "notes_on_the_results": {"notes": ["The free electrons' plasma energy is 2.90 eV (3.7 along b, 2.6 nearly perpendicular to the bc plane and 2.1 at 4° from c). The plasmon is given for light polarised in the direction in which the crystal conducts best. That polarisation's ε₁ first rises through zero at 3.50 eV, but with an ε₂ of 4.5 that is too damped to count as a plasmon. With such a loss a zero counts only if its width is under a fifth of its energy, and this one's width is 1.51 eV. The lowest zero that is sharp, or has little loss, is the plasmon at 15.72 eV.", "For light polarised in the direction in which the crystal conducts best, the ε₂ of the transitions between bands is already over 1 at 0.3 eV, the lowest energy that is looked at, so no onset is given. A clear window, in which it stays under 1 just above the plasmon, is looked for only where the plasmon lies under 5 eV.", "At 633 nm, by axis, ε is −2.8 + 14i along b, −1.5 + 11i at 30° from c and 1.6 + 11i at 54° from a. Depending on the polarisation, the reflectance runs from 40 to 52%, a contrast of 12 points.", "Between 0.5 and 5 eV, a small sphere of it in water absorbs with its most prominent peak at 3.36 eV, where its cross-section for each volume is 42 μm² per μm³ and ε is −0.92 + 4.8i for the polarisation that absorbs most. By 5 eV that cross-section has risen further, to 53. The sphere's plasmon needs ε₁ near −3.5 and a small ε₂.", "From 1.67 eV to 3.50 eV, ε₁ is negative for one polarisation and positive for another, and that is the widest of several such stretches. But to count as hyperbolic it has to be larger in size than ε₂ in both, and no such range is 0.05 eV wide. Within that stretch it comes nearest at 3.08 eV, where ε is −2.5 + 6.6i along b and 4.1 + 7.3i perpendicular to the ab plane."]}, "run_times": {"this_property": ["r²SCAN single point with independent-particle optics (12 atoms, 384 k-points, 196 bands, k·p interpolation between the k-points): 1.9 min on 16 vCPUs (AMD EPYC)."]}}